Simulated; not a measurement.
{"formula": "Ti8CrSb2", "space_group": "Immm", "property": "plasma frequency and Fermi velocity", "method": {"name": "r²SCAN", "program": "The DFT code and BoltzTraP2 26.3.1", "known_error": "In our tests on 28 metals, its plasma frequencies missed the measured ones by 13% in the median and were mostly too high, most of all in the magnets Fe and FeSn, at 1.7 and 2.6 times the measured."}, "notes": ["BoltzTraP2 interpolated the bands from 4500 irreducible k-points. The sums over the Fermi surface are at 300 K, without spin–orbit coupling. The plasma frequency is Drude's, unscreened. All electrons are taken to have one mean free path λ, which isn't calculated. Correlations that make electrons heavier are left out.", "These are the figures of the magnetic order that is given, and can change much with that order.", "The remaining notes are on the crystal's structure and ground state.", "r²SCAN puts the magnetic metals Cr, Fe and Co too low in energy beside many of their compounds, so one that has been made can seem unstable, most of all where that element is among its competing phases.", "r²SCAN can give a metal moments that are too large, or that the real one lacks, and can choose the wrong order."], "values": {"plasma_frequency_eV": 1.71, "rms_fermi_velocity_1e5_m_per_s": 1.76, "resistivity_times_mean_free_path_1e-16_ohm_m2": 32.3, "lowest_plasma_frequency_eV": 1.46, "highest_plasma_frequency_eV": 2.06, "resistivity_times_mean_free_path_along_best_axis_1e-16_ohm_m2": 26.3, "resistivity_times_mean_free_path_along_worst_axis_1e-16_ohm_m2": 38.4}, "structure": {"cell": {"a": 4.695, "b": 6.166, "c": 13.2}, "sites": [["Ti", "4g", 0, 0.2526, 0], ["Ti", "4i", 0, 0, 0.1701], ["Ti", "8l", 0, 0.239, 0.3712], ["Cr", "2b", 0, 0.5, 0.5], ["Sb", "4j", 0.5, 0, 0.3131]], "relaxed_in": "r²SCAN", "starting_structure": "a calculated one from the Alexandria database"}, "ground_state": {"method": "r²SCAN", "program": "dft", "energy_above_hull_meV_per_atom": 85, "magnetic_order": "antiferromagnetic"}, "notes_on_the_results": {"notes": ["The plasma frequency is 2.06 eV along b, 1.56 along a and 1.46 along c, with a root mean square of 1.71. On their own k-mesh, these sums have 0.63 states per eV and atom at the Fermi level.", "The resistivity times λ is 26.3 × 10⁻¹⁶ Ω m² along b, 34.8 along a and 38.4 along c, with a harmonic mean of 32.3."]}, "run_times": {"this_property": ["r²SCAN single point with band energies, 25 runs (22 atoms, 240 k-points, spin-polarised): from 52 s (bands at 48 k-points) to 2.4 min (bands at 320 k-points) on 16 vCPUs (AMD EPYC), summing to 48 min.", "BoltzTraP2, band interpolation and Boltzmann transport, 5 runs (22 atoms, 28 bands): from 4 s (48 irreducible k-points) to 26 s (1,690 irreducible k-points) on 4 vCPUs (AMD EPYC), summing to 47 s.", "BoltzTraP2, band interpolation and Boltzmann transport (22 atoms, 28 bands, 4,500 irreducible k-points): 83 s on 32 vCPUs (AMD EPYC).", "Together these used 13 vCPU-hours."]}}